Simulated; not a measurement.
{"formula": "La12Co2Ir5", "space_group": "C2/m", "property": "Bader charges", "method": {"name": "r²SCAN, with Bader's analysis of the density", "program": "our DFT code", "known_error": "In our tests on over 100 crystals, our DFT code's and VASP's mean charges of an element differed by 0.01 e in the median, and by about 0.3 e at most, in perchlorates, where our DFT code's match a calculation with all the electrons."}, "notes": ["Sites are numbered by element in the order of the structure's list, and are given only where an element's atoms differ by 0.05 e or more.", "A Bader charge is not an oxidation state: in a salt it's usually smaller, and in an alloy it also counts how the atoms share the space.", "Our own script averages the atoms' charges, and gives any maximum of the density on a bond between two like atoms of a non-metal or metalloid to those atoms.", "Electrons between the atoms, as in an electride, count as an atom's unless the density has a maximum there.", "The values leave out spin–orbit coupling.", "The remaining notes are on the crystal's structure and ground state.", "r²SCAN puts the magnetic metals Cr, Fe and Co too low in energy beside many of their compounds, so one that has been made can seem unstable, most of all where that element is among its competing phases."], "caution": "The crystal's structure or ground state is in some doubt; see the notes after the results.", "values": {"mean_charges_e": {"La": 1.14, "Co": -1.37, "Ir": -2.19}, "charges_of_unlike_sites_e": {"La1": 0.96, "La2": 1.12, "La3": 1.26, "La4": 1.13, "Ir1": -2.23, "Ir2": -2.15, "Ir3": -2.22}, "mean_basin_volumes_Å3": {"La": 26.4, "Co": 23.2, "Ir": 37.4}}, "structure": {"cell": {"a": 15.965, "b": 7.467, "c": 9.636, "beta": 106.49}, "sites": [["La", "4i", 0.0438, 0, 0.7983], ["La", "4i", 0.495, 0, 0.2021], ["La", "8j", 0.1497, 0.2528, 0.5564], ["La", "8j", 0.1729, 0.2518, 0.1085], ["Co", "4g", 0, 0.187, 0], ["Ir", "2c", 0, 0, 0.5], ["Ir", "4i", 0.3044, 0, 0.6486], ["Ir", "4i", 0.3197, 0, 0.1622]], "relaxed_in": "r²SCAN", "starting_structure": "a calculated one from the Alexandria database"}, "ground_state": {"method": "r²SCAN", "program": "our DFT code", "energy_above_hull_meV_per_atom": 70, "magnetic_order": "none"}, "notes_on_the_results": {"notes": ["The remaining notes are on the crystal's structure and ground state.", "The crystal's relaxation moved far from the starting structure."]}, "run_times": {"this_property": ["Our DFT code, r²SCAN single point with Bader charges (19 atoms, 192 k-points): 77 s on 16 vCPUs (Intel Xeon)."]}}